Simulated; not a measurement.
{"material": "amorphous Ba₀.₇Zr₀.₃O₁.₃ on Si", "family": "amorphous insulators on silicon, germanium and other cubic channels", "design": {"channel": "Si", "host": "Ba", "guest": "Zr", "share": 0.3, "nitrogen": 0}, "what": "one periodic stack of amorphous Ba₀.₇Zr₀.₃O₁.₃ and Si(001), with two interfaces", "formula": "Ba31Zr13O73Si88", "method": "A stack is periodic, with two abrupt interfaces on Si(001), and has no native oxide, interlayer, hydrogen or fixed charge. The insulator has just enough extra anions to take the electrons of the faces' cut bonds. The insulator was melted and quenched between the faces by the learned potential PET-MAD, with every mass set to 25 u, under restraints that keep the channel whole, its back bonds free of anions, the anions apart and the film unpolarised. Then r²SCAN relaxed it for up to about eight steps at one k-point, with the channel's inner planes held, and lined up the two sides by the potentials at their atoms. The insulator's edges are medians over 6 cells of the glass alone, which PET-MAD quenched and r²SCAN relaxed. They are from PBE0 with 1/ε∞ of exact exchange, in one snapshot of PET-MAD's zero-point and 300 K vibrations. The channel's edges are HSE06's at r²SCAN's lattice, with the valence edge raised as spin–orbit coupling raises r²SCAN's. The code is our DFT code, but for the channel's lattice and spin–orbit shift and the glass's ε∞, which are VASP's.", "check_against_measurements": {"summary": "This method failed its check, against internal photoemission from one group on 12 channels and photoemission from seven groups on silicon. Between channels, a change in the insulator's conduction edge over the channel's valence edge was 0.68 eV off (root mean square), where 0.5 was allowed and predicting no change gives 0.70. A change of insulator was 0.69 eV off for electrons, against 0.64, and 0.87 for holes, against 0.92. Without silica, both were about twice as far off as predicting no change. Against internal photoemission, the conduction edges of insulators other than silica lay 0.5 eV too low on silicon, on average, and 0.5 eV too high on germanium. Barriers for holes were 0.7 eV too high on average, and Al₂O₃'s and HfO₂'s on silicon 0.9 to 2.3 eV too high. Nine of the alloy channels weren't compared, SiGe among them. The channel's gap, which the barrier for electrons subtracts, is unchecked, as are the density, the permittivity and the bonds.", "properties": {}}, "caveats": ["The potential feels no long-range field, and it sets where the ions near the interface end up, and so the interface's dipole. Melting eight pairs again in r²SCAN moved their mean barriers by up to 0.7 eV, and the standard errors leave that out.", "A stack has a gap if r²SCAN gives it over 0.3 eV at its one k-point. The others are averaged in, and the mean is unsound if they are the majority.", "By our own rule, a cell is partly crystallised if its cations' strongest Bragg peak is over half a perfect crystal's. Glassy ones have 0.15 to 0.4 of it, and some lie between.", "The hybrid's gaps of these glasses can miss those of real films by about 2 eV either way. Silica's is 9.9 eV against a measured 8.9 (Afanas'ev and Stesmans, 2000)."], "this_stack": {"electron_barrier_ev": 0.854, "hole_barrier_ev": 2.913, "r2scan_gap_at_one_k_point_ev": 0.217}, "mean_of_all_stacks": {"electron_barrier_ev": 1.215, "hole_barrier_ev": 2.553, "percent_with_a_gap": 90.0}, "partly_crystallised": false, "strongest_bragg_peak_of_the_cations": 0.25, "mean_atom_of_the_channel_faces": {"bonds_to_insulator_anions": 2.062, "bonds_to_insulator_cations": 0.0, "bonds_along_the_face": 0.0, "share_with_under_four_bonds": 0.0}, "largest_force_left_ev_angstrom": 0.073, "quench_ps": 13.8, "structure_from_learned_potential": {"lattice_angstrom": [[10.88, 0.0, 0.0], [0.0, 10.88, 0.0], [0.0, 0.0, 35.745]], "sites_fractional": [["Si", 0.9783, 0.9732, 0.3822], ["Si", 0.2789, 0.2653, 0.3797], ["Si", 0.0076, 0.5274, 0.3763], ["Si", 0.2432, 0.6476, 0.4037], ["Si", 0.5204, 0.0058, 0.3783], ["Si", 0.7237, 0.2232, 0.3821], ["Si", 0.491, 0.4674, 0.3813], ["Si", 0.7695, 0.7607, 0.3802], ["Si", 0.1275, 0.3755, 0.3439], ["Si", 0.374, 0.1164, 0.3418], ["Si", 0.1279, 0.8756, 0.3441], ["Si", 0.3738, 0.6203, 0.3489], ["Si", 0.6312, 0.3696, 0.3423], ["Si", 0.8747, 0.1215, 0.3448], ["Si", 0.6281, 0.8672, 0.3419], ["Si", 0.8711, 0.6288, 0.3382], ["Si", 0.0, 0.2488, 0.3061], ["Si", 0.2454, 0.9972, 0.3044], ["Si", 0.0044, 0.756, 0.3041], ["Si", 0.252, 0.5026, 0.3058], ["Si", 0.4998, 0.2478, 0.3045], ["Si", 0.7508, 0.9989, 0.3045], ["Si", 0.4945, 0.7449, 0.3066], ["Si", 0.7483, 0.4976, 0.3035], ["Si", 0.125, 0.125, 0.2663], ["Si", 0.375, 0.375, 0.2663], ["Si", 0.125, 0.625, 0.2663], ["Si", 0.375, 0.875, 0.2663], ["Si", 0.625, 0.125, 0.2663], ["Si", 0.875, 0.375, 0.2663], ["Si", 0.625, 0.625, 0.2663], ["Si", 0.875, 0.875, 0.2663], ["Si", 0.0, 0.0, 0.2283], ["Si", 0.25, 0.25, 0.2283], ["Si", 0.0, 0.5, 0.2283], ["Si", 0.25, 0.75, 0.2283], ["Si", 0.5, 0.0, 0.2283], ["Si", 0.75, 0.25, 0.2283], ["Si", 0.5, 0.5, 0.2283], ["Si", 0.75, 0.75, 0.2283], ["Si", 0.125, 0.375, 0.1902], ["Si", 0.375, 0.125, 0.1902], ["Si", 0.125, 0.875, 0.1902], ["Si", 0.375, 0.625, 0.1902], ["Si", 0.625, 0.375, 0.1902], ["Si", 0.875, 0.125, 0.1902], ["Si", 0.625, 0.875, 0.1902], ["Si", 0.875, 0.625, 0.1902], ["Si", 0.0, 0.25, 0.1522], ["Si", 0.25, 0.0, 0.1522], ["Si", 0.0, 0.75, 0.1522], ["Si", 0.25, 0.5, 0.1522], ["Si", 0.5, 0.25, 0.1522], ["Si", 0.75, 0.0, 0.1522], ["Si", 0.5, 0.75, 0.1522], ["Si", 0.75, 0.5, 0.1522], ["Si", 0.125, 0.125, 0.1141], ["Si", 0.375, 0.375, 0.1141], ["Si", 0.125, 0.625, 0.1141], ["Si", 0.375, 0.875, 0.1141], ["Si", 0.625, 0.125, 0.1141], ["Si", 0.875, 0.375, 0.1141], ["Si", 0.625, 0.625, 0.1141], ["Si", 0.875, 0.875, 0.1141], ["Si", 0.0006, 0.0009, 0.0751], ["Si", 0.2458, 0.2557, 0.0766], ["Si", 0.9981, 0.5017, 0.0739], ["Si", 0.2481, 0.7521, 0.0748], ["Si", 0.4973, 0.0028, 0.077], ["Si", 0.7474, 0.2548, 0.075], ["Si", 0.4989, 0.502, 0.0759], ["Si", 0.7544, 0.7452, 0.0778], ["Si", 0.1263, 0.3795, 0.0353], ["Si", 0.3733, 0.1323, 0.04], ["Si", 0.127, 0.8763, 0.035], ["Si", 0.3788, 0.6315, 0.0376], ["Si", 0.6204, 0.3785, 0.0361], ["Si", 0.8754, 0.1326, 0.0378], ["Si", 0.6283, 0.873, 0.0437], ["Si", 0.8722, 0.6282, 0.035], ["Si", 0.0207, 0.2298, 0.9981], ["Si", 0.2376, 0.0273, 0.0003], ["Si", 0.9745, 0.7803, 0.9971], ["Si", 0.2776, 0.4899, 0.999], ["Si", 0.4733, 0.2723, 0.9994], ["Si", 0.7595, 0.9854, 0.0059], ["Si", 0.5234, 0.7458, 0.0021], ["Si", 0.7154, 0.5275, 0.9978], ["O", 0.5217, 0.3244, 0.7922], ["O", 0.2206, 0.2055, 0.5661], ["O", 0.2436, 0.7641, 0.432], ["Ba", 0.7344, 0.1209, 0.678], ["Ba", 0.5946, 0.9142, 0.764], ["Ba", 0.0413, 0.2006, 0.615], ["O", 0.4903, 0.7241, 0.6738], ["O", 0.793, 0.6534, 0.8922], ["Ba", 0.8685, 0.4663, 0.8396], ["O", 0.6246, 0.6597, 0.7693], ["O", 0.2424, 0.2433, 0.6614], ["O", 0.0093, 0.4851, 0.7283], ["Ba", 0.5815, 0.9518, 0.5735], ["Ba", 0.1697, 0.7715, 0.5528], ["O", 0.9665, 0.3065, 0.6753], ["O", 0.2222, 0.4251, 0.8013], ["O", 0.9471, 0.4975, 0.4169], ["Ba", 0.5623, 0.5293, 0.7137], ["Zr", 0.2344, 0.8578, 0.7671], ["O", 0.9998, 0.7372, 0.9552], ["O", 0.9845, 0.2748, 0.9573], ["O", 0.5516, 0.1319, 0.7308], ["O", 0.3068, 0.0115, 0.9602], ["O", 0.2376, 0.5525, 0.9594], ["Ba", 0.255, 0.9948, 0.4354], ["O", 0.9538, 0.6065, 0.5088], ["O", 0.3494, 0.9352, 0.567], ["Ba", 0.5141, 0.2424, 0.8693], ["Ba", 0.0687, 0.7645, 0.8508], ["Ba", 0.436, 0.8552, 0.8565], ["O", 0.091, 0.9477, 0.7857], ["O", 0.0144, 0.0172, 0.4247], ["O", 0.7483, 0.4785, 0.956], ["Zr", 0.6524, 0.563, 0.9105], ["O", 0.619, 0.116, 0.3897], ["O", 0.2663, 0.9333, 0.7157], ["Ba", 0.7702, 0.7316, 0.5331], ["Ba", 0.2455, 0.6998, 0.6753], ["Ba", 0.9277, 0.1096, 0.8163], ["O", 0.6839, 0.0156, 0.9678], ["O", 0.5237, 0.0144, 0.8995], ["O", 0.8531, 0.1364, 0.7393], ["Ba", 0.4721, 0.5413, 0.8136], ["Zr", 0.6537, 0.795, 0.6626], ["Ba", 0.3992, 0.0648, 0.677], ["O", 0.1219, 0.119, 0.9898], ["O", 0.7255, 0.3438, 0.7184], ["O", 0.6166, 0.6269, 0.4994], ["O", 0.4842, 0.9519, 0.4194], ["O", 0.2661, 0.6927, 0.7958], ["O", 0.8291, 0.3245, 0.7869], ["O", 0.1006, 0.247, 0.7381], ["O", 0.4931, 0.6489, 0.8979], ["Zr", 0.6592, 0.2318, 0.7682], ["Zr", 0.907, 0.3201, 0.7337], ["O", 0.2341, 0.2262, 0.4215], ["O", 0.7313, 0.8845, 0.7044], ["Ba", 0.5046, 0.7199, 0.4476], ["O", 0.7334, 0.9647, 0.5122], ["O", 0.5857, 0.972, 0.6407], ["O", 0.7549, 0.7961, 0.6084], ["O", 0.5363, 0.4998, 0.4233], ["Zr", 0.0343, 0.4518, 0.5292], ["Zr", 0.3031, 0.5976, 0.9065], ["O", 0.1024, 0.6429, 0.3862], ["Ba", 0.6173, 0.0853, 0.4654], ["Zr", 0.1564, 0.3703, 0.6942], ["Zr", 0.1947, 0.3765, 0.8535], ["Ba", 0.9219, 0.5254, 0.6419], ["O", 0.4169, 0.1361, 0.5011], ["O", 0.9688, 0.9729, 0.8767], ["O", 0.6507, 0.4376, 0.8731], ["O", 0.3975, 0.3513, 0.3896], ["Ba", 0.0034, 0.2691, 0.4259], ["Zr", 0.2893, 0.0717, 0.5356], ["Zr", 0.1465, 0.5677, 0.7667], ["O", 0.2789, 0.2109, 0.8534], ["O", 0.7454, 0.638, 0.6782], ["O", 0.9778, 0.4066, 0.5793], ["Ba", 0.0395, 0.0293, 0.7133], ["O", 0.8761, 0.8643, 0.3915], ["O", 0.1566, 0.4896, 0.6492], ["O", 0.4858, 0.8321, 0.9674], ["O", 0.9384, 0.0134, 0.6454], ["O", 0.0056, 0.3075, 0.4961], ["O", 0.9997, 0.6088, 0.7989], ["O", 0.028, 0.3007, 0.863], ["O", 0.2683, 0.4881, 0.723], ["Ba", 0.2838, 0.4033, 0.5989], ["O", 0.7351, 0.7051, 0.4208], ["O", 0.7589, 0.2598, 0.4251], ["O", 0.3765, 0.3817, 0.9877], ["O", 0.1254, 0.7258, 0.7347], ["O", 0.616, 0.6377, 0.9841], ["Ba", 0.346, 0.3798, 0.4705], ["O", 0.8687, 0.8899, 0.9915], ["Ba", 0.8546, 0.6897, 0.742], ["Ba", 0.9903, 0.5041, 0.9394], ["Ba", 0.9475, 0.0656, 0.5091], ["Zr", 0.4981, 0.0141, 0.9517], ["O", 0.0586, 0.7461, 0.6219], ["Ba", 0.745, 0.4877, 0.4556], ["Zr", 0.9286, 0.8672, 0.6137], ["O", 0.6807, 0.0976, 0.8055], ["O", 0.3582, 0.4464, 0.8776], ["O", 0.2602, 0.5294, 0.4298], ["O", 0.1362, 0.5396, 0.8833], ["O", 0.3756, 0.9465, 0.7927], ["O", 0.2074, 0.5048, 0.5367], ["Ba", 0.996, 0.7293, 0.4464], ["Ba", 0.3125, 0.1935, 0.7789], ["O", 0.1679, 0.9781, 0.5054], ["Ba", 0.1121, 0.1176, 0.9087], ["Ba", 0.8182, 0.8787, 0.917], ["O", 0.264, 0.7614, 0.8877], ["O", 0.5069, 0.2023, 0.9608], ["O", 0.9792, 0.9178, 0.5639]]}, "structure_after_r2scan": {"lattice_angstrom": [[10.88, 0.0, 0.0], [0.0, 10.88, 0.0], [0.0, 0.0, 35.745]], "sites_fractional": [["Si", 0.98, 0.9715, 0.3799], ["Si", 0.2817, 0.2607, 0.3792], ["Si", 0.0097, 0.5257, 0.3758], ["Si", 0.2432, 0.6298, 0.4036], ["Si", 0.5216, 0.005, 0.3768], ["Si", 0.7256, 0.2211, 0.3801], ["Si", 0.4911, 0.4634, 0.3802], ["Si", 0.7725, 0.7578, 0.3786], ["Si", 0.1295, 0.3729, 0.3439], ["Si", 0.374, 0.1135, 0.3405], ["Si", 0.1377, 0.8688, 0.3452], ["Si", 0.3735, 0.6137, 0.3491], ["Si", 0.6334, 0.3694, 0.3416], ["Si", 0.8754, 0.1197, 0.3438], ["Si", 0.6284, 0.8648, 0.3413], ["Si", 0.8745, 0.6264, 0.3371], ["Si", 0.0004, 0.2487, 0.3056], ["Si", 0.2424, 0.9958, 0.3038], ["Si", 0.007, 0.7579, 0.304], ["Si", 0.2514, 0.5008, 0.3055], ["Si", 0.4999, 0.2476, 0.3042], ["Si", 0.7498, 0.9978, 0.304], ["Si", 0.4929, 0.7426, 0.3066], ["Si", 0.7489, 0.4977, 0.3029], ["Si", 0.125, 0.125, 0.2663], ["Si", 0.375, 0.375, 0.2663], ["Si", 0.125, 0.625, 0.2663], ["Si", 0.375, 0.875, 0.2663], ["Si", 0.625, 0.125, 0.2663], ["Si", 0.875, 0.375, 0.2663], ["Si", 0.625, 0.625, 0.2663], ["Si", 0.875, 0.875, 0.2663], ["Si", 0.0, 0.0, 0.2283], ["Si", 0.25, 0.25, 0.2283], ["Si", 0.0, 0.5, 0.2283], ["Si", 0.25, 0.75, 0.2283], ["Si", 0.5, 0.0, 0.2283], ["Si", 0.75, 0.25, 0.2283], ["Si", 0.5, 0.5, 0.2283], ["Si", 0.75, 0.75, 0.2283], ["Si", 0.125, 0.375, 0.1902], ["Si", 0.375, 0.125, 0.1902], ["Si", 0.125, 0.875, 0.1902], ["Si", 0.375, 0.625, 0.1902], ["Si", 0.625, 0.375, 0.1902], ["Si", 0.875, 0.125, 0.1902], ["Si", 0.625, 0.875, 0.1902], ["Si", 0.875, 0.625, 0.1902], ["Si", 0.0, 0.25, 0.1522], ["Si", 0.25, 0.0, 0.1522], ["Si", 0.0, 0.75, 0.1522], ["Si", 0.25, 0.5, 0.1522], ["Si", 0.5, 0.25, 0.1522], ["Si", 0.75, 0.0, 0.1522], ["Si", 0.5, 0.75, 0.1522], ["Si", 0.75, 0.5, 0.1522], ["Si", 0.125, 0.125, 0.1141], ["Si", 0.375, 0.375, 0.1141], ["Si", 0.125, 0.625, 0.1141], ["Si", 0.375, 0.875, 0.1141], ["Si", 0.625, 0.125, 0.1141], ["Si", 0.875, 0.375, 0.1141], ["Si", 0.625, 0.625, 0.1141], ["Si", 0.875, 0.875, 0.1141], ["Si", 0.0015, 0.9999, 0.0751], ["Si", 0.2474, 0.254, 0.0764], ["Si", 0.9993, 0.5005, 0.0741], ["Si", 0.2489, 0.751, 0.0749], ["Si", 0.4985, 0.0015, 0.0771], ["Si", 0.7485, 0.2536, 0.0752], ["Si", 0.4999, 0.5004, 0.0759], ["Si", 0.7553, 0.7439, 0.0779], ["Si", 0.127, 0.3778, 0.0354], ["Si", 0.3756, 0.1299, 0.0396], ["Si", 0.1275, 0.8745, 0.035], ["Si", 0.3789, 0.6295, 0.0375], ["Si", 0.621, 0.3755, 0.036], ["Si", 0.8763, 0.1316, 0.0379], ["Si", 0.6283, 0.871, 0.0439], ["Si", 0.8734, 0.6262, 0.0352], ["Si", 0.022, 0.2283, 0.998], ["Si", 0.2378, 0.0254, 0.0006], ["Si", 0.9745, 0.7783, 0.9975], ["Si", 0.2786, 0.4867, 0.9994], ["Si", 0.4739, 0.2705, 0.9987], ["Si", 0.7611, 0.983, 0.0067], ["Si", 0.5251, 0.7422, 0.0023], ["Si", 0.7175, 0.5249, 0.9987], ["O", 0.5338, 0.3052, 0.7919], ["O", 0.219, 0.1767, 0.5631], ["O", 0.2568, 0.738, 0.4347], ["Ba", 0.7471, 0.095, 0.6788], ["Ba", 0.6045, 0.8915, 0.7639], ["Ba", 0.0536, 0.1744, 0.6154], ["O", 0.5043, 0.6991, 0.6728], ["O", 0.7923, 0.6488, 0.8911], ["Ba", 0.8712, 0.4505, 0.839], ["O", 0.6412, 0.6369, 0.7694], ["O", 0.2508, 0.2205, 0.6598], ["O", 0.0239, 0.4625, 0.7273], ["Ba", 0.5877, 0.9388, 0.5723], ["Ba", 0.1748, 0.7556, 0.5475], ["O", 0.9796, 0.2871, 0.6742], ["O", 0.231, 0.4053, 0.8013], ["O", 0.9469, 0.4948, 0.416], ["Ba", 0.5765, 0.5071, 0.7144], ["Zr", 0.2486, 0.8348, 0.7673], ["O", 0.9985, 0.7356, 0.9552], ["O", 0.9856, 0.2718, 0.9568], ["O", 0.566, 0.1103, 0.7306], ["O", 0.3059, 0.0066, 0.9603], ["O", 0.237, 0.5483, 0.9596], ["Ba", 0.2532, 0.9761, 0.4288], ["O", 0.9722, 0.6062, 0.5106], ["O", 0.3612, 0.9136, 0.5591], ["Ba", 0.512, 0.237, 0.8754], ["Ba", 0.0695, 0.7523, 0.8506], ["Ba", 0.4475, 0.8438, 0.859], ["O", 0.1043, 0.9244, 0.7857], ["O", 0.0149, 0.0151, 0.4229], ["O", 0.7522, 0.475, 0.9569], ["Zr", 0.6564, 0.5552, 0.911], ["O", 0.6188, 0.1162, 0.3881], ["O", 0.2847, 0.9092, 0.7161], ["Ba", 0.7802, 0.7241, 0.5325], ["Ba", 0.2603, 0.6784, 0.6751], ["Ba", 0.9392, 0.0918, 0.8159], ["O", 0.6843, 0.0143, 0.9688], ["O", 0.5289, 0.0072, 0.9013], ["O", 0.8723, 0.1145, 0.7384], ["Ba", 0.4815, 0.5226, 0.8145], ["Zr", 0.6656, 0.7726, 0.6616], ["Ba", 0.4119, 0.0467, 0.6779], ["O", 0.1235, 0.1177, 0.9895], ["O", 0.7382, 0.319, 0.7171], ["O", 0.6239, 0.6184, 0.4997], ["O", 0.4877, 0.9511, 0.4184], ["O", 0.2828, 0.6679, 0.7933], ["O", 0.8399, 0.3063, 0.7856], ["O", 0.1158, 0.225, 0.737], ["O", 0.4947, 0.6354, 0.8982], ["Zr", 0.6707, 0.2119, 0.7682], ["Zr", 0.92, 0.2974, 0.7328], ["O", 0.2377, 0.2142, 0.4204], ["O", 0.7404, 0.8612, 0.7039], ["Ba", 0.5143, 0.7231, 0.4477], ["O", 0.7364, 0.9577, 0.5121], ["O", 0.5945, 0.9506, 0.6403], ["O", 0.7672, 0.776, 0.6076], ["O", 0.5312, 0.5018, 0.4226], ["Zr", 0.0403, 0.4397, 0.5264], ["Zr", 0.304, 0.5865, 0.9063], ["O", 0.1014, 0.644, 0.3858], ["Ba", 0.6232, 0.0845, 0.4639], ["Zr", 0.1697, 0.3488, 0.6936], ["Zr", 0.1968, 0.3636, 0.8537], ["Ba", 0.9401, 0.5077, 0.6415], ["O", 0.4249, 0.133, 0.4997], ["O", 0.9718, 0.9601, 0.8764], ["O", 0.6553, 0.428, 0.874], ["O", 0.4041, 0.3421, 0.3892], ["Ba", 0.0075, 0.266, 0.4248], ["Zr", 0.2958, 0.0543, 0.5305], ["Zr", 0.1578, 0.5466, 0.7661], ["O", 0.2817, 0.198, 0.8551], ["O", 0.7592, 0.617, 0.6768], ["O", 0.0094, 0.3947, 0.5786], ["Ba", 0.0575, 0.0061, 0.7134], ["O", 0.8788, 0.8613, 0.3899], ["O", 0.1715, 0.47, 0.6492], ["O", 0.4869, 0.8262, 0.9671], ["O", 0.9514, 0.9879, 0.6458], ["O", 0.9839, 0.3, 0.4953], ["O", 0.0114, 0.5887, 0.7981], ["O", 0.0307, 0.2855, 0.8612], ["O", 0.282, 0.4651, 0.7227], ["Ba", 0.2753, 0.3834, 0.5938], ["O", 0.7387, 0.702, 0.4196], ["O", 0.7612, 0.2577, 0.4232], ["O", 0.3769, 0.3794, 0.9866], ["O", 0.1357, 0.7057, 0.734], ["O", 0.6189, 0.6347, 0.9847], ["Ba", 0.3535, 0.3753, 0.4679], ["O", 0.8699, 0.8889, 0.9914], ["Ba", 0.868, 0.6684, 0.7413], ["Ba", 0.9929, 0.502, 0.9413], ["Ba", 0.9549, 0.0555, 0.5074], ["Zr", 0.4989, 0.01, 0.9534], ["O", 0.0717, 0.7247, 0.6185], ["Ba", 0.744, 0.4812, 0.4526], ["Zr", 0.9409, 0.8461, 0.6123], ["O", 0.6966, 0.0738, 0.8033], ["O", 0.36, 0.4337, 0.878], ["O", 0.2381, 0.4995, 0.4246], ["O", 0.1374, 0.5259, 0.8836], ["O", 0.3868, 0.9249, 0.7937], ["O", 0.2185, 0.4744, 0.5283], ["Ba", 0.9982, 0.7283, 0.4454], ["Ba", 0.3228, 0.175, 0.7813], ["O", 0.1733, 0.9611, 0.5002], ["Ba", 0.1119, 0.1094, 0.9095], ["Ba", 0.8164, 0.8726, 0.9175], ["O", 0.2677, 0.7474, 0.8852], ["O", 0.5066, 0.2018, 0.9595], ["O", 0.9867, 0.9051, 0.5628]]}, "definitions": "The barrier for holes is the channel's valence edge less the insulator's, and that for electrons is the insulator's conduction edge less the channel's. By our own rule, the glass's valence edge passes over one filled level for every 20 anions, which in oxides usually puts it 0.2 to 0.7 eV under the highest, and with nitrogen can put it further. Its conduction edge passes over up to as many empty levels that are spread over fewer than ten atoms.", "run_times": ["r²SCAN and HSE06 on the channel's crystal in our DFT code (8 atoms): 26 s on 16 vCPUs (Intel Xeon).", "melt, quench and vibrations of the glass with PET-MAD, 6 runs (92 atoms): 1,248 to 2,220 s each on 4 vCPUs (AMD EPYC, Intel Xeon).", "r²SCAN relaxation of the glass in our DFT code, 6 runs (92 atoms): 288 to 543 s each on 16 vCPUs (AMD EPYC, Intel Xeon).", "levels of the glass in our DFT code, once with HSE06 and twice with dielectric-dependent PBE0, 6 runs (92 atoms): 293 to 688 s each on 16 vCPUs (AMD EPYC, Intel Xeon).", "melt and quench of the insulator on the channel with PET-MAD, 10 runs (205 atoms): 508 to 1,392 s each on 16 vCPUs (AMD EPYC, Intel Xeon).", "r²SCAN relaxation of the stack in our DFT code, 10 runs (205 atoms): 138 to 370 s each on 16 vCPUs (AMD EPYC, Intel Xeon)."]}